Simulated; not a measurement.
{"formula": "MgCu4ZnAl2", "space_group": "P4/mmm", "property": "plasma frequency and Fermi velocity", "method": {"name": "r²SCAN", "program": "The DFT code and BoltzTraP2 26.3.1", "known_error": "In our tests on 28 metals, its plasma frequencies missed the measured ones by 13% in the median and were mostly too high, most of all in the magnets Fe and FeSn, at 1.7 and 2.6 times the measured."}, "notes": ["BoltzTraP2 interpolated the bands from 450 irreducible k-points. The sums over the Fermi surface are at 300 K, without spin–orbit coupling. The plasma frequency is Drude's, unscreened. All electrons are taken to have one mean free path λ, which isn't calculated. Correlations that make electrons heavier are left out."], "values": {"plasma_frequency_eV": 7.66, "rms_fermi_velocity_1e5_m_per_s": 12.7, "resistivity_times_mean_free_path_1e-16_ohm_m2": 10.8, "lowest_plasma_frequency_eV": 7.31, "highest_plasma_frequency_eV": 7.83, "resistivity_times_mean_free_path_along_best_axis_1e-16_ohm_m2": 10.3, "resistivity_times_mean_free_path_along_worst_axis_1e-16_ohm_m2": 11.9}, "structure": {"cell": {"a": 4.207, "c": 5.977}, "sites": [["Mg", "1a", 0, 0, 0], ["Cu", "4i", 0, 0.5, 0.2605], ["Zn", "1d", 0.5, 0.5, 0.5], ["Al", "1b", 0, 0, 0.5], ["Al", "1c", 0.5, 0.5, 0]], "relaxed_in": "r²SCAN", "starting_structure": "a calculated one from the Open Quantum Materials Database"}, "ground_state": {"method": "r²SCAN", "program": "dft", "energy_above_hull_meV_per_atom": 56, "magnetic_order": "none"}, "notes_on_the_results": {"notes": ["The plasma frequency is 7.83 eV in the ab plane and 7.31 along c, with a root mean square of 7.66. On their own k-mesh, these sums have 0.18 states per eV and atom at the Fermi level.", "The resistivity times λ is 10.3 × 10⁻¹⁶ Ω m² in the ab plane and 11.9 along c, with a harmonic mean of 10.8."]}, "run_times": {"this_property": ["r²SCAN single point with band energies, 2 runs (8 atoms, 400 k-points): 13 s (bands at 75 k-points) and 14 s (bands at 189 k-points) on 4 vCPUs (AMD EPYC).", "r²SCAN single point with band energies, 3 runs (8 atoms, 400 k-points): from 9 s to 9 s (both of those: bands at 320 k-points) on 16 vCPUs (AMD EPYC), summing to 27 s.", "BoltzTraP2, band interpolation and Boltzmann transport, 3 runs (8 atoms, 6 bands): from 8 s (75 irreducible k-points) to 10 s (450 irreducible k-points) on 4 vCPUs (AMD EPYC), summing to 28 s.", "Together these used 11 vCPU-minutes."]}}